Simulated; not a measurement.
{"formula": "C16H13N3", "space_group": "P-1", "property": "band gap", "method": {"name": "HSE06, without phonons or spin–orbit coupling, but for the values that name the coupling", "program": "dft", "known_error": ""}, "notes": ["HSE06's band edges were sought on its k-mesh, at points where the ground state's bands lie at or near their edges, and where its own levels pointed to a narrower gap. So a place that symmetry doesn't fix is usually taken from those bands, and is only rough.", "Coordinates of k are in the reciprocal axes of the conventional cell."], "values": {"band_gap_eV": 2.66, "gap_type": "indirect", "valence_top_at": "zone-boundary point k = (0.5, 0, 0.5)", "conduction_bottom_at": "near k = (0.02, −0.42, 0.22)", "least_direct_gap_eV": 2.71, "least_direct_gap_at": "near k = (0.02, −0.42, 0.22)", "band_gap_with_spin_orbit_eV": 2.66}, "structure": {"cell": {"a": 7.391, "b": 8.18, "c": 10.537, "alpha": 91.5, "beta": 72.72, "gamma": 73.56}, "sites": [["C", "2i", 0.0226, 0.0814, 0.2192], ["C", "2i", 0.0347, 0.9397, 0.3076], ["C", "2i", 0.1138, 0.7577, 0.728], ["C", "2i", 0.1, 0.7597, 0.2329], ["C", "2i", 0.1404, 0.6174, 0.8031], ["C", "2i", 0.1583, 0.0384, 0.0879], ["C", "2i", 0.2389, 0.7255, 0.5931], ["C", "2i", 0.2256, 0.3277, 0.4347], ["C", "2i", 0.2859, 0.8716, 0.0374], ["C", "2i", 0.2925, 0.7234, 0.116], ["C", "2i", 0.3328, 0.0496, 0.8767], ["C", "2i", 0.3806, 0.2023, 0.322], ["C", "2i", 0.3968, 0.8769, 0.904], ["C", "2i", 0.41, 0.0977, 0.7507], ["C", "2i", 0.4496, 0.0295, 0.3456], ["C", "2i", 0.4577, 0.2487, 0.197], ["H", "2i", -0.0177, 0.7442, 0.1957], ["H", "2i", 0.1093, 0.0369, 0.6153], ["H", "2i", 0.0932, 0.2859, 0.4716], ["H", "2i", 0.1188, 0.6668, 0.3039], ["H", "2i", 0.1412, 0.9475, 0.3594], ["H", "2i", 0.1276, 0.2733, 0.9959], ["H", "2i", 0.1811, 0.4551, 0.4043], ["H", "2i", 0.2817, 0.3389, 0.5187], ["H", "2i", 0.3153, 0.6077, 0.0511], ["H", "2i", 0.3647, 0.2288, 0.7291], ["H", "2i", 0.388, -0.0051, 0.4442], ["H", "2i", 0.4206, 0.6987, 0.1532], ["H", "2i", 0.4083, 0.3808, 0.1772], ["N", "2i", 0.1628, 0.5033, 0.866], ["N", "2i", 0.1904, 0.145, 0.9887], ["N", "2i", 0.338, 0.6974, 0.4817]], "relaxed_in": "r²SCAN+rVV10", "starting_structure": "a measured one from the Crystallography Open Database"}, "ground_state": {"method": "r²SCAN+rVV10", "program": "dft", "energy_above_hull_meV_per_atom": 202, "band_gap_eV": 2.1, "magnetic_order": "none"}, "notes_on_the_results": {"notes": ["Spin–orbit coupling doesn't change the gap in r²SCAN on this structure, and so is taken not to change HSE06's.", "The remaining notes are on the crystal's structure and ground state.", "Its volume ends 8% smaller than in the measured structure from which it began. The calculation leaves out thermal and zero-point expansion."]}, "run_times": {"this_property": ["HSE06 single point with band energies (64 atoms, 18 k-points, bands at 10 k-points): 37 s on 32 vCPUs (AMD EPYC).", "r²SCAN single point, 2 runs (64 atoms): 8 s (18 k-points) and 17 s (75 k-points) on 16 vCPUs (AMD EPYC).", "r²SCAN single point with band energies, 2 runs (64 atoms, 18 k-points): 23 s (bands at 86 k-points) and 34 s (bands at 60 k-points) on 16 vCPUs.", "r²SCAN+SOC single point with band energies (64 atoms, 18 k-points, with a search for the band edges over many further k-points): 25 s on 16 vCPUs (AMD EPYC).", "Together these used 48 vCPU-minutes.", "Of these, the runs added for a study of the band edges with spin–orbit coupling (methods run: r²SCAN, r²SCAN+SOC) used 29 vCPU-minutes.", "A calculation may also rest on runs that weren't added for it."]}}